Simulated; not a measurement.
{"formula": "Ca2Te2O7", "space_group": "Cm", "property": "orbital make-up of the electronic states", "method": {"name": "r²SCAN, with Löwdin's projections of the states", "program": "our DFT code", "known_error": "In our tests on 61 crystals, our DFT code and VASP agreed within 0.05 eV on a centre and 1 point on a share nine times in ten, but another choice of orbitals often changes a share by 10 to 60% of itself, and typically moves a centre by 0.1 eV, or by 0.3 for an early metal's d and 0.7 for a metal's p."}, "notes": ["Our DFT code projects the states on free atoms' orbitals, made orthogonal by Löwdin's method, and our own script averages over energy, so counts and shares are approximate.", "A shell's centre is the mean energy of the middle 80% of its filled states, over all its element's atoms, and its marks are the means around their 10% and 90% points. Its count includes its share of the bonds, so a formally empty shell has one too.", "What a shell has below the lowest energy that is counted, as in the 2s bands of N, O and F, is left out, so its count can be short.", "Energies are from the valence-band top, and states are counted down to −12 eV, or −17 for Te 5s. A shell may have gaps between its marks, so its centre is a mean and needn't be a level. Weight in a distant band can pull a mark far out, and the centre too.", "The shares of the highest filled and the lowest empty state are means over any states that are degenerate with them. Those within 0.3 eV can differ, since a flatter band nearby can outweigh that state.", "The rest of the states lies in shells that aren't named, such as most elements' outer s, or in no orbital, as between the atoms. Most metals' empty p shells aren't projected on, so their neighbours' counts and shares take in part of that weight.", "The empty d shell of Ca is projected on for the shares, and not for the counts.", "The d shell of Ca is wide enough to take in part of the neighbours' states, so its weight in the filled states can be too high.", "These states are calculated without spin–orbit coupling, which would split Te 5p.", "The remaining notes are on the crystal's structure and ground state.", "The gap in r²SCAN is typically 20 to 30% too narrow, by our tests."], "caution": "The crystal's structure or ground state is in some doubt; see the notes after the results.", "values": {"filled_shells": {"Te 5s": {"electrons_per_atom": 1.0, "centre_eV": -8.56, "lower_mark_eV": -10.0, "upper_mark_eV": -1.6}, "Te 5p": {"electrons_per_atom": 1.6, "centre_eV": -4.46, "lower_mark_eV": -6.2, "upper_mark_eV": -1.7}, "O 2p": {"electrons_per_atom": 5.1, "centre_eV": -2.29, "lower_mark_eV": -5.4, "upper_mark_eV": -0.7}}, "shares_within_0.3_eV_of_the_valence_band_top_percent": {"O 2p": 77, "Te 5p": 9, "Te 5s": 8, "Ca 3d": 2, "the rest": 3}, "shares_within_0.3_eV_of_the_conduction_band_bottom_percent": {"O 2p": 41, "Te 5s": 27, "Te 5p": 9, "Ca 3d": 4, "the rest": 18}, "shares_of_the_highest_filled_state_percent": {"O 2p": 81, "Te 5p": 8, "Te 5s": 7, "Ca 3d": 2, "the rest": 2}, "shares_of_the_lowest_empty_state_percent": {"O 2p": 39, "Te 5s": 24, "Te 5p": 13, "Ca 3d": 3, "the rest": 22}}, "structure": {"cell": {"a": 7.392, "b": 8.437, "c": 5.11, "beta": 90.26}, "sites": [["Ca", "4b", 0, 0.2255, 0], ["Te", "2a", 0.2151, 0, 0.5255], ["Te", "2a", 0.7038, 0, 0.4677], ["O", "2a", 0.0991, 0, 0.2062], ["O", "2a", 0.4375, 0, 0.3232], ["O", "2a", 0.9701, 0, 0.6762], ["O", "4b", 0.2436, 0.3367, 0.2315], ["O", "4b", 0.2705, 0.1761, 0.7262]], "relaxed_in": "r²SCAN", "starting_structure": "a calculated one from the Alexandria database"}, "ground_state": {"method": "r²SCAN", "program": "our DFT code", "energy_above_hull_meV_per_atom": 64, "magnetic_order": "none"}, "notes_on_the_results": {"notes": ["The remaining notes are on the crystal's structure and ground state.", "The crystal's relaxation moved far from the starting structure."]}, "run_times": {"this_property": ["Our DFT code, r²SCAN single point with density of states, 2 runs (11 atoms, 5×5×5 k-mesh, 1,100-point k-mesh for the density of states): 31 s each on 16 vCPUs (AMD EPYC).", "Of these, the runs added for the analysis of the shells (methods run: r²SCAN) used 8.3 vCPU-minutes.", "Of these, the runs added for the analysis of the band edges (methods run: r²SCAN) used 8.3 vCPU-minutes.", "A calculation may also rest on runs that weren't added for it."]}}